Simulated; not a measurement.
{"formula": "LaRhIrAl5", "space_group": "Imm2", "property": "relaxed structure and formation energy", "method": {"name": "r²SCAN", "program": "dft", "known_error": "On alloys and other crystals with few anions or none in our tests, it missed measured formation enthalpies by 0.05 eV per atom and volumes by 1.5% on average. Its competing phases and elements may have used any of our builds. Put on one zero, their energies agreed within 0.13 meV per atom in nine of ten, but about one magnetic run in fifty ended in another state."}, "notes": ["A learned potential took the relaxation's first steps, and DFT finished it. No distortion of lower symmetry was looked for, except any that an order of spins or orbitals brings, so the crystal may be unstable against one.", "The values with spin–orbit coupling rest on a further run, with no atom moved. All the others leave it out.", "The hull is built from a list of measured and predicted phases of these elements, in the same method. Most of those were relaxed by a learned potential and then loosely by DFT, which in a few left the potential's cell as it was.", "In our tests the cohesive energies of 22 transition metals missed by 0.4 eV per atom on average, and a compound carries its elements' errors in proportion.", "The states at the Fermi level are averaged over about 0.1 eV.", "A label such as Al1 counts that element's sites, in the structure's order.", "The formation energy is relative to double hcp La, fcc Rh, fcc Ir and fcc Al.", "Our list of phases has no other structure of this formula, so none was compared."], "structure": {"cell": {"a": 4.095, "b": 7.256, "c": 9.908}, "sites": [["La", "2a", 0, 0, 0], ["Rh", "2b", 0, 0.5, 0.237], ["Ir", "2b", 0, 0.5, 0.7603], ["Al", "2b", 0, 0.5, 0.0001], ["Al", "4d", 0, 0.1882, 0.3383], ["Al", "4d", 0, 0.1877, 0.6573]], "relaxed_in": "r²SCAN", "before_relaxation": {"source": "a calculated one from the Open Quantum Materials Database", "space_group": "Imm2", "cell": {"a": 4.096, "b": 7.298, "c": 9.948}, "sites": [["La", "2a", 0, 0, 0], ["Rh", "2b", 0, 0.5, 0.2384], ["Ir", "2b", 0, 0.5, 0.7597], ["Al", "2b", 0, 0.5, 0.0004], ["Al", "4d", 0, 0.1893, 0.341], ["Al", "4d", 0, 0.1889, 0.6551]]}}, "values": {"formation_energy_eV_per_atom": -0.847, "energy_above_hull_meV_per_atom": 59, "cohesive_energy_eV_per_atom": 5.15, "band_gap_eV": 0.0, "states_at_fermi_level_per_eV_per_atom": 0.42, "unenhanced_sommerfeld_coefficient_mJ_per_K2_per_mol_of_atoms": 0.99, "density_g_per_cm3": 6.42, "volume_Å3_per_atom": 18.4, "magnetic_order": "none", "formation_energy_with_spin_orbit_eV_per_atom": -0.844, "band_gap_with_spin_orbit_eV": 0.0, "states_at_fermi_level_with_spin_orbit_per_eV_per_atom": 0.41, "dimensions_of_bonding": 3, "is_polar": true, "nearest_neighbours_Å": {"Rh–Al": 2.35, "Ir–Al": 2.38, "La–Ir": 3.29}, "neighbours": {"La": "2 Ir at 3.29 Å, 2 Rh at 3.31 Å, 14 Al at 3.43 to 3.66 Å and 2 La at 4.09 Å", "Rh": "7 Al (1 at 2.35, 2 at 2.47 and 4 at 2.58 Å) and 2 La at 3.31 Å", "Ir": "7 Al (1 at 2.38, 2 at 2.49 and 4 at 2.58 Å) and 2 La at 3.29 Å", "Al1": "1 Rh at 2.35 Å, 1 Ir at 2.38 Å (Rh–Al–Ir 180°), 8 Al (4 at 2.91 and 4 at 2.94 Å) and 2 La at 3.63 Å", "Al2": "1 Rh at 2.47 Å, 2 Ir at 2.58 Å, 6 Al at 2.73 to 3.16 Å and 3 La (2 at 3.45 and 1 at 3.62 Å)", "Al3": "1 Ir at 2.49 Å, 2 Rh at 2.58 Å, 6 Al at 2.72 to 3.16 Å and 3 La (2 at 3.43 and 1 at 3.66 Å)"}, "lowest_mixture_of_other_formulas": [{"formula": "La2Ir3Al9", "space_group": "Cmcm", "share_of_atoms": 0.583, "formation_energy_eV_per_atom": -0.887, "structure_is_from": "the Materials Project"}, {"formula": "La2Rh3Al9", "space_group": "Cmcm", "share_of_atoms": 0.292, "formation_energy_eV_per_atom": -0.833, "structure_is_from": "the Materials Project"}, {"formula": "RhAl", "space_group": "Pm-3m", "share_of_atoms": 0.125, "formation_energy_eV_per_atom": -1.167, "structure_is_from": "the Materials Project"}], "energy_above_that_mixture_meV_per_atom": 59}, "notes_on_the_results": {"notes": ["No lower state came from starting with parallel spins."]}, "run_times": {"relaxation_and_ground_state": ["The learned potential PET-MAD, first guess at the structure, which DFT may not use (8 atoms): 15 s on 4 vCPUs (AMD EPYC).", "r²SCAN single point, 5 runs (8 atoms): from 11 s (72 k-points, spin-polarised) to 23 s (576 k-points) on 4 vCPUs (Intel Xeon), summing to 84 s.", "r²SCAN relaxation (8 atoms, 288 k-points, 5 steps): 9 s on 16 vCPUs (Intel Xeon).", "r²SCAN single point with band energies (8 atoms, 288 k-points, bands at 244 k-points): 7 s on 16 vCPUs (AMD EPYC).", "r²SCAN single point with density of states (8 atoms, 135 k-points, 1,080-point k-mesh for the density of states): 21 s on 4 vCPUs (Intel Xeon).", "r²SCAN+SOC single point with density of states (8 atoms, 135 k-points, 1,080-point k-mesh for the density of states): 19 s on 16 vCPUs (AMD EPYC).", "Together these used 17 vCPU-minutes."]}}